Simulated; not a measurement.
{"formula": "Tl2CuBr4", "space_group": "P4/mmm", "property": "relaxed structure and formation energy", "method": {"name": "r²SCAN+U+rVV10 (U = 3 eV on Cu)", "program": "our DFT code", "known_error": "On oxides, oxysalts and halides of mono- and divalent Cu in our tests, each left out of the fit of its elements' energies, it missed measured formation enthalpies by 0.02 eV per atom on average. Its competing phases and elements may have used any of our builds. Put on one zero, their energies agreed within 0.13 meV per atom in nine of ten, but about one magnetic run in fifty ended in another state."}, "notes": ["A learned potential took the relaxation's first steps, and DFT finished it. No distortion of lower symmetry was looked for, except any that an order of spins or orbitals brings, so the crystal may be unstable against one.", "The values with spin–orbit coupling rest on a further run, with no atom moved and the spins started along c. All the others leave it out. In our tests on six compounds, our DFT code and VASP differed by 0.01 eV per atom on average in the coupling's effect on the formation energy.", "The hull is built from a list of measured and predicted phases of these elements, in the same method. Most of those were relaxed by a learned potential and then loosely by DFT, which in a few left the potential's cell as it was.", "The energies of the metals with a U, and of O₂, F₂ and Cl₂, each have a shift that is fitted to measured formation enthalpies.", "Through its 8 Br, Tl shares faces with 2 Tl, edges with 4 Tl and 4 Cu, and corners with 8 Tl. Through its 4 Br, Cu shares edges with 8 Tl.", "The formation energy is relative to hcp Tl, Cu's fitted energy and solid Br₂.", "Our list of phases has no other structure of this formula, so none was compared.", "A non-collinear magnetic order, of which none was calculated, may be lower.", "Its gap is called direct or indirect in the zone of the magnetic cell, which is twice as large as the crystal's primitive cell and folds its bands.", "In our tests on five chlorides and bromides, the gap in r²SCAN with a U was up to 1.5 eV too narrow.", "r²SCAN+U+rVV10 can choose the wrong magnetic order, or give one to a crystal that really has none.", "Where Cu is beyond divalent, the gap and the moments can be false: r²SCAN with a U gave both to LaCuO₃, whose films are paramagnetic metals (Wang et al., arXiv:2504.07369, 2025)."], "caution": "Some of these results are doubtful; see the notes after them.", "structure": {"cell": {"a": 7.419, "c": 4.233}, "sites": [["Tl", "2e", 0, 0.5, 0.5], ["Cu", "1a", 0, 0, 0], ["Br", "4j", 0.2311, 0.2311, 0]], "relaxed_in": "r²SCAN+U+rVV10 (U = 3 eV on Cu)", "before_relaxation": {"source": "a calculated one, made by putting other elements into a structure from the Materials Project or the Crystallography Open Database and relaxing it with the learned potential PET-OMat", "space_group": "P4/mmm", "cell": {"a": 7.539, "c": 4.446}, "sites": [["Tl", "2e", 0, 0.5, 0.5], ["Cu", "1a", 0, 0, 0], ["Br", "4j", 0.2291, 0.2291, 0]]}}, "values": {"formation_energy_eV_per_atom": -0.7, "energy_above_hull_meV_per_atom": 43, "band_gap_eV": 0.77, "gap_is_direct": false, "least_direct_gap_eV": 0.86, "density_g_per_cm3": 5.64, "volume_Å3_per_atom": 33.28, "magnetic_order": "antiferromagnetic", "kind_of_order_is_decided_in_this_method": true, "net_moment_μB_per_formula_unit": 0.0, "formation_energy_with_spin_orbit_eV_per_atom": -0.649, "band_gap_with_spin_orbit_eV": 0.75, "dimensions_of_bonding": 3, "is_polar": false, "nearest_neighbours_Å": {"Cu–Br": 2.43, "Tl–Br": 3.38}, "neighbours": {"Tl": "8 Br at 3.38 Å [TlBr₈ cube]", "Cu": "4 Br at 2.43 Å [CuBr₄ square]", "Br": "1 Cu at 2.43 Å and 4 Tl at 3.38 Å"}, "lowest_mixture_of_other_formulas": [{"formula": "Tl2CuBr3", "space_group": "Pnnm", "share_of_atoms": 0.429, "formation_energy_eV_per_atom": -0.819, "structure_is_by_analogy": true}, {"formula": "Tl2Br3", "space_group": "C2/c", "share_of_atoms": 0.357, "formation_energy_eV_per_atom": -0.826, "structure_is_from": "the Materials Project"}, {"formula": "CuBr2", "space_group": "C2/m", "share_of_atoms": 0.214, "formation_energy_eV_per_atom": -0.451, "structure_is_from": "the Materials Project"}], "energy_above_that_mixture_meV_per_atom": 43}, "notes_on_the_results": {"notes": ["The relaxed crystal is itself among the listed phases, one from Alexandria.", "Occupations of the d shells' natural orbitals, out of 1 for each spin, with U = 3 eV on Cu: Cu, majority 1.00 × 3, 0.99 × 2 and minority 1.00 × 3, 0.99, 0.60.", "The electrons with a U may settle in several states, and this is the lowest that a search found in this cell."]}, "run_times": {"relaxation_and_ground_state": ["The learned potential PET-MAD, first guess at the structure, which DFT may not use (7 atoms): 18 s on 4 vCPUs (Intel Xeon).", "Our DFT code, r²SCAN+U+rVV10 single point, 14 runs: from 5 s (7 atoms, 72 k-points, light settings) to 17 s (14 atoms, 40 k-points, spin-polarised, light settings) on 4 vCPUs (Intel Xeon), summing to 2.5 min.", "Our DFT code, r²SCAN+U+rVV10 single point (14 atoms, 48 k-points, spin-polarised, light settings): 9 s on 16 vCPUs (Intel Xeon).", "Our DFT code, r²SCAN+U+rVV10 search for the lowest filling of the orbitals, 2 runs (spin-polarised, light settings): 18 s (7 atoms, 12 k-points) and 28 s (14 atoms, 2×2×2 k-mesh) on 4 vCPUs (Intel Xeon).", "Our DFT code, r²SCAN+U+rVV10 relaxation, 4 runs (spin-polarised): from 8 s (7 atoms, 72 k-points, 6 steps) to 18 s (14 atoms, 96 k-points, 4 steps) on 16 vCPUs, summing to 49 s.", "Our DFT code, r²SCAN+U+rVV10 single point with band energies, 3 runs (14 atoms, spin-polarised): from 4 s (3×3×3 k-mesh, bands at 9 k-points) to 19 s (96 k-points, bands at 37 k-points) on 16 vCPUs, summing to 39 s.", "Our DFT code, r²SCAN+U+rVV10+SOC single point with band energies (14 atoms, 3×3×3 k-mesh, bands at 9 k-points): 10 s on 16 vCPUs (AMD EPYC).", "Together these used 43 vCPU-minutes."]}}